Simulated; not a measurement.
{"formula": "Mg5Ag4", "space_group": "I4/mmm", "property": "electric field gradients and quadrupole couplings", "method": {"name": "r²SCAN", "program": "dft", "known_error": "In our tests on 74 crystals, 83 quadrupole couplings of various elements lay typically 10% from the measured ones, and within 25% four times in five, though small ones can be far off."}, "notes": ["The gradients are for atoms at rest. Vzz is the tensor's principal value of largest size. A coupling is the size of eQVzz/h, for the isotope's tabulated quadrupole moment Q (Stone, IAEA, INDC(NDS)-0833, 2021). A site's number counts its element's sites in the structure's order."], "caution": "Some of these results are doubtful; see the notes after them.", "values": {"sites": {"Mg1": {"Vzz_1e21_V_per_m2": 0.09, "asymmetry": 0.0, "Vzz_axis": "along c", "isotope": "25Mg", "quadrupole_coupling_size_MHz": 0.452, "highest_NQR_line_MHz": 0.136}, "Mg2": {"Vzz_1e21_V_per_m2": 0.17, "asymmetry": 0.44, "Vzz_axis": "at right angles to c", "isotope": "25Mg", "quadrupole_coupling_size_MHz": 0.808, "highest_NQR_line_MHz": 0.234}, "Ag": {"Vzz_1e21_V_per_m2": -2.64, "asymmetry": 0.23}}}, "structure": {"cell": {"a": 9.783, "c": 3.505}, "sites": [["Mg", "2a", 0, 0, 0], ["Mg", "8i", 0.3197, 0, 0], ["Ag", "8h", 0.3329, 0.3329, 0]], "relaxed_in": "r²SCAN", "starting_structure": "a calculated one from the Alexandria database"}, "ground_state": {"method": "r²SCAN", "program": "dft", "energy_above_hull_meV_per_atom": 46, "magnetic_order": "none"}, "notes_on_the_results": {"notes": ["At Mg1, a coarser mesh of k-points changes the gradient by 23%.", "At Mg2, a coarser mesh of k-points changes the gradient by 12%.", "At Ag, a coarser mesh of k-points may change the gradient by up to a quarter, or by 0.04 × 10²¹ V/m² where it is small.", "The remaining notes are on the crystal's structure and ground state.", "Another structure of this formula, one from Alexandria in space group P6_3/mcm, lies 9 meV per atom below the crystal."]}, "run_times": {"this_property": ["r²SCAN single point with electric field gradients (9 atoms, 2,592 k-points): 8 s on 16 vCPUs (AMD EPYC).", "r²SCAN single point with electric field gradients (9 atoms, 1,296 k-points): 36 s on 4 vCPUs (Intel Xeon).", "Together these used 4.5 vCPU-minutes."]}}